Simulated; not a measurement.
{"formula": "VPt9In2", "space_group": "P4/mmm", "property": "magnetocrystalline anisotropy and orbital moments", "method": {"name": "r²SCAN with spin–orbit coupling, in the projected form, by second variation, summed by tetrahedra", "program": "dft", "known_error": "On 20 ferromagnetic metals in our tests, given their measured structures and orders, it had the measured easy direction for 16 and the anisotropy constant within a factor of two for 10, but another order can reverse its sign. r²SCAN has no unique form for spins that can tilt. On 60 random magnets with small cells, in the DFT code but with smearing, older PAW data and coarser k-meshes, the spin–orbit part in its multicollinear form, which we trust less, differed from the projected form's by a median of 21%, and had the other sign for 6. In the projected form, second variation came within 10% of self-consistent runs for 56 of the 58 of those that had both."}, "notes": ["With so heavy an element, second variation can be a third off a self-consistent result.", "The anisotropy is for 0 K, and includes the dipolar energy. We haven't tested the orbital moments against measurements.", "An element's sites are numbered as they come in the structure.", "The remaining notes are on the crystal's structure and ground state.", "r²SCAN can give a metal moments that are too large, or that the real one lacks, and can choose the wrong order."], "caution": "The crystal's structure or ground state is in some doubt; see the notes after the results.", "structure": {"cell": {"a": 3.971, "c": 11.937}, "sites": [["V", "1a", 0, 0, 0], ["Pt", "1c", 0.5, 0.5, 0], ["Pt", "2e", 0, 0.5, 0.5], ["Pt", "2h", 0.5, 0.5, 0.3285], ["Pt", "4i", 0, 0.5, 0.1561], ["In", "2g", 0, 0, 0.3314]], "relaxed_in": "r²SCAN", "starting_structure": "a calculated one from the Alexandria database"}, "values": {"anisotropy_constant_MJ_per_m3": 1.77, "anisotropy_energy_meV_per_magnetic_atom": 2.1, "easy_axis": "c", "direction_is_clear_of_the_k_point_error": true, "orbital_moments_μB": {"spins along c": {"V": 0.074, "Pt1": 0.062, "Pt3": 0.008, "Pt4": 0.027}, "spins along a": {"V": 0.056, "Pt1": 0.043, "Pt3": 0.008, "Pt4": 0.019}}}, "ground_state": {"method": "r²SCAN", "program": "dft", "energy_above_hull_meV_per_atom": 0, "magnetic_order": "antiferromagnetic", "kind_of_order_is_decided_in_this_method": false}, "notes_on_the_results": {"notes": ["In the calculated order, spins are parallel out to 11.91 Å, and opposed in all of the V–V pairs at 11.94 Å and in none at 12.56 Å. The real crystal's pattern can be another.", "Spin–orbit coupling is added to the collinear state by second variation. In r²SCAN the spin moments within atomic spheres are V ±1.29, Pt1 ±0.10, Pt4 ±0.05 μB.", "The easy axis is c. Spins at right angles to it, along a, cost 2.08 meV per magnetic atom more, so K = 1.77 MJ/m³, to within about 0.10 from the k-points and how they are summed.", "In meV per magnetic atom, the energy along a less that along c is made of +1.86 from spin–orbit coupling in second variation with smearing, +0.23 from removing the smearing and −0.01 from the dipolar fields between the atoms (without a sample's shape). Half the change in each element's spin–orbit energy is V −0.17, Pt +2.14, In +0.00. That splits what two elements cause together equally between them, and would add up to the first part if second order were exact.", "Orbital moments are means over a site's atoms, projected on orthogonalised (Löwdin) atomic orbitals, in second variation, and positive where parallel to the atom's spin.", "The dipolar part is summed over the spin density of the run without spin–orbit coupling. It leaves out each atom's field on itself, taking an atom to be all the points that lie nearest to it.", "In its projected form, r²SCAN sees the spin density only along the direction that is being tested, so a tilt of the spins away from that direction has no exchange field.", "The finest k-mesh has 2,646 points. The directions' energies are summed on it by tetrahedra, which have no smearing but converge more slowly with the k-mesh. The density, the spin and orbital moments and the elements' shares have a Gaussian smearing of 0.1 eV. The PAW data and the cutoff, of 627 eV, are the defaults of the DFT code.", "The remaining notes are on the crystal's structure and ground state.", "The magnetic order is undecided, since the lowest states are too close to rank with confidence."]}, "run_times": {"this_property": ["r²SCAN single point (24 atoms, 98 k-points, spin-polarised): 1.8 min on 8 vCPUs (Intel Xeon).", "NumPy and SciPy, dipolar sum over the spin density: 22 s on 8 vCPUs (Intel Xeon).", "r²SCAN single point with force-theorem magnetic anisotropy, continued from the converged state, 3 runs (24 atoms, 98 k-points, spin-polarised): from 3.0 min to 15 min (2,646-point k-mesh for the non-self-consistent bands) on 8 vCPUs (Intel Xeon), summing to 28 min.", "Together these used 4.0 vCPU-hours."]}}